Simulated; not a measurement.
{"formula": "BaSiF6", "space_group": "R-3m", "property": "elastic stiffness", "method": {"name": "r²SCAN, from the stresses under strains of about 1% with the atoms relaxed, at 0 K", "program": "dft", "known_error": "In our tests of r²SCAN on semiconductors and insulators without moments, the bulk modulus was typically 6% from the measured one (167 crystals), and the shear modulus 4%, mostly too high (57)."}, "notes": ["The constants are the independent ones, in Voigt's notation, with x along a and y in the plane of a and b.", "The first three moduli are a polycrystal's, as Hill's means of Reuss's and Voigt's bounds, and they give the sound speeds and the Debye temperature. The hydrostatic bulk modulus is a single crystal's, in the limit of zero pressure. The minimum conductivity is Cahill's estimate of what vibrations alone would carry in the same solid fully disordered, at high temperature, and isn't the crystal's.", "An elastically stable crystal can still have unstable vibrations.", "The remaining notes are on the crystal's structure and ground state.", "The gap of a halide in r²SCAN is typically 25 to 35% too narrow, by our tests."], "structure": {"cell": {"a": 7.199, "c": 6.98}, "sites": [["Ba", "3a", 0, 0, 0], ["Si", "3b", 0, 0, 0.5], ["F", "18h", 0.1099, 0.8901, 0.643]], "relaxed_in": "r²SCAN", "starting_structure": "a measured one from the Crystallography Open Database"}, "values": {"bulk_modulus_GPa": 62.5, "shear_modulus_GPa": 28.8, "young_modulus_GPa": 74.8, "poisson_ratio": 0.3, "elastically_stable": true, "elastic_constants_GPa": {"C11": 110, "C12": 42.6, "C13": 30.5, "C33": 137, "C44": 18.7, "C14": 2.6}, "density_g_per_cm3": 4.44, "hydrostatic_bulk_modulus_GPa": 62.4, "bulk_modulus_bounds_GPa": [62.4, 62.6], "shear_modulus_bounds_GPa": [26.5, 31.0], "universal_anisotropy_index": 0.85, "bulk_over_shear_modulus": 2.17, "young_moduli_along_x_y_z_GPa": [89.7, 89.7, 125], "linear_compressibilities_along_x_y_z_per_TPa": [5.61, 5.61, 4.81], "longitudinal_sound_speed_km_per_s": 4.76, "transverse_sound_speed_km_per_s": 2.54, "mean_sound_speed_km_per_s": 2.84, "debye_temperature_K": 359, "minimum_lattice_thermal_conductivity_W_per_m_K": 0.99}, "measured": ["Measured: density 4.279 g/cm³ (listed as specific gravity).", "Measured: density 4.279 g/cm³ (288 K).", "Measured: density 4.29 g/cm³ (294 K)."], "ground_state": {"method": "r²SCAN", "program": "dft", "energy_above_hull_meV_per_atom": 0, "magnetic_order": "none"}, "run_times": {"this_property": ["r²SCAN relaxation in a fixed cell for the elastic constants, 5 runs (8 atoms, 160 k-points): from 3 s (1 step) to 17 s (5 steps) on 4 vCPUs (AMD EPYC), summing to 63 s."]}}